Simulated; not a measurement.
{"formula": "Al2SiTe", "space_group": "I-42d", "property": "lattice thermal conductivity", "of": {"temperature_K": 600}, "method": {"name": "the phonons' Boltzmann equation with three-phonon, four-phonon and isotope scattering, and wave-like tunnelling between branches, on forces from r²SCAN+rVV10", "program": "The DFT code, phono3py 4.13 and FourPhonon 1.3, with our own scripts for the force constants", "known_error": "In our test of r²SCAN near 300 K on 44 crystals that are bonded in three dimensions, it lay typically 13% above single crystals' measured values and 50% above polycrystals', and one in ten was off by a factor of 2."}, "notes": ["The crystal is taken as perfectly ordered, and any mixing of its elements on one kind of site, as in a solid solution, would usually lower the conductivity, and greatly if their masses differ widely.", "The conductivity is a mean over directions, for the perfect lattice as it is at 0 K, whether or not that survives to this temperature.", "The force constants were fitted to the forces in 140 randomly displaced supercells, with Born charges found by perturbation theory with r²SCAN.", "The strongest bonds set the cubic forces' share, which says little of a loosely held atom.", "The carriers' medians are weighted by the heat that each mode carries, and that of the free path needn't be the product of the other two. These medians follow whichever modes still carry the heat, so more scattering can raise them.", "Branches are counted from the lowest at each wavevector.", "The phonons' mesh has 1,210 wavevectors, and a listed mode's share of the heat is that of all its equivalent wavevectors together. The modes nearest Γ also stand for the longer waves that the mesh misses, so their shares, and those of the lowest frequencies, depend on the mesh. The four-phonon rates are sampled at random, so the lifetime and share of a mode that is scattered mostly that way can be far off.", "Tunnelling between branches is in the conductivity, and is left out of the shares of the heat and of the medians.", "The grains' walls are taken to scatter every phonon. The values by axis within one grain have the bulk crystal's tunnelling.", "Wavevectors q are in the reciprocal axes of the conventional cell.", "The values leave out spin–orbit coupling.", "The remaining notes are on the crystal's structure and ground state.", "The gap in r²SCAN+rVV10 is typically 20 to 30% too narrow, by our tests.", "With spin–orbit coupling a gap in r²SCAN+rVV10 is usually too narrow, so it needn't be nearer the real one than the gap without."], "structure": {"cell": {"a": 5.941, "c": 11.883}, "sites": [["Al", "8d", 0.2047, 0.25, 0.125], ["Si", "4a", 0, 0, 0], ["Te", "4b", 0, 0, 0.5]], "relaxed_in": "r²SCAN+rVV10", "starting_structure": "a calculated one from the Alexandria database"}, "values": {"conductivity_W_per_m_K": 7.2, "conductivity_by_axis_W_per_m_K": {"a": 7.5, "b": 7.5, "c": 6.7}, "isotopically_pure_conductivity_W_per_m_K": 7.4, "conductivity_in_100_nm_grains_W_per_m_K": 3.7, "conductivity_by_axis_within_one_100_nm_grain_W_per_m_K": {"a": 3.8, "b": 3.8, "c": 3.3}, "frequency_below_which_heat_is_carried_in_100_nm_grains_cm-1": {"50%": 62, "90%": 137}, "percent_of_heat_by_the_lowest_three_branches_in_100_nm_grains": 66, "lattice_thermal_diffusivity_mm2_per_s": 4.7, "isochoric_heat_capacity_MJ_per_m3_K": 1.53, "heat_carriers": {"median_free_path_nm": 87, "median_speed_km_per_s": 2.6, "median_lifetime_ps": 33, "percent_of_heat_capacity_that_carries_half_the_heat": 0.83}, "frequency_below_which_heat_is_carried_cm-1": {"50%": 45, "90%": 94}, "percent_of_heat_by_frequency_cm-1": {"0 to 20": 18, "20 to 40": 27, "40 to 60": 24, "60 to 80": 15, "80 to 100": 8, "100 to 120": 1, "120 to 140": 2, "over 140": 5}, "percent_of_heat_by_branch": {"1": 36, "2": 25, "3": 20, "4": 3, "5": 4, "6": 4, "7 to 24": 8}, "modes_that_carry_the_most_heat": [{"branch": 3, "at": "q = (1/11, 0, 0)", "equivalent_wavevectors": 4, "frequency_cm-1": 26, "speed_km_per_s": 5.1, "lifetime_ps": 140, "percent_of_heat": 5.8}, {"branch": 1, "at": "q = (1/11, 0, 1/5)", "equivalent_wavevectors": 8, "frequency_cm-1": 19, "speed_km_per_s": 2.5, "lifetime_ps": 270, "percent_of_heat": 5.1}, {"branch": 2, "at": "q = (1/11, 0, 0)", "equivalent_wavevectors": 4, "frequency_cm-1": 18, "speed_km_per_s": 3.4, "lifetime_ps": 260, "percent_of_heat": 4.8}, {"branch": 1, "at": "q = (1/11, 0, 0)", "equivalent_wavevectors": 4, "frequency_cm-1": 18, "speed_km_per_s": 3.4, "lifetime_ps": 200, "percent_of_heat": 3.8}, {"branch": 3, "at": "q = (1/11, 0, 1/5)", "equivalent_wavevectors": 8, "frequency_cm-1": 42, "speed_km_per_s": 5.2, "lifetime_ps": 37, "percent_of_heat": 2.9}, {"branch": 3, "at": "q = (0, 0, 1/5)", "equivalent_wavevectors": 2, "frequency_cm-1": 29, "speed_km_per_s": 5.1, "lifetime_ps": 120, "percent_of_heat": 2.9}, {"branch": 1, "at": "q = (1/11, 1/11, 0)", "equivalent_wavevectors": 4, "frequency_cm-1": 17, "speed_km_per_s": 2.4, "lifetime_ps": 260, "percent_of_heat": 2.2}, {"branch": 1, "at": "q = (2/11, 1/11, 1/5)", "equivalent_wavevectors": 16, "frequency_cm-1": 35, "speed_km_per_s": 2.8, "lifetime_ps": 53, "percent_of_heat": 1.8}], "heat_capacity_weighted_anharmonic_linewidth_percent_of_frequency": 1.7, "cubic_forces_at_classical_thermal_displacements_percent_of_harmonic": 25, "four_phonon_percent_of_heat_carrying_phonons_scattering": 16, "tunnelling_percent_of_conductivity": 2}, "ground_state": {"method": "r²SCAN+rVV10", "program": "dft", "energy_above_hull_meV_per_atom": 41, "magnetic_order": "none"}, "notes_on_the_results": {"notes": ["The conductivity would be 19% higher without four-phonon scattering, and unchanged in the relaxation-time approximation.", "Our own correction for the longest sound waves, which phono3py's mesh samples poorly, gives 14% of the conductivity.", "Tunnelling isn't calculated again for the mean values without four-phonon scattering, with one isotope of each element and in grains, but is held at 0.14 W/(m K).", "By the fitted force constants, the lowest optical mode at Γ is 78 cm⁻¹, moving the atoms mostly perpendicular to c, with 73% of its kinetic energy on Te and 23% on Al; and the lowest mode of the waves that double the cell, at q = (1/2, 1/2, 0), is 59 cm⁻¹, moving the atoms mostly perpendicular to c, with 69% of its kinetic energy on Te and 23% on Al.", "A separate calculation of its harmonic spectrum, by frozen waves, found no imaginary mode at its own wavevectors."]}, "run_times": {"this_property": ["Drawing of randomly displaced supercells: 1 s on 4 vCPUs (AMD EPYC).", "r²SCAN+rVV10 single point, 116 runs: from 6 s (24 atoms, 18 k-points) to 18 s (40 atoms, 16 k-points) on 16 vCPUs (AMD EPYC), summing to 19 min.", "r²SCAN+rVV10 single point, 28 runs (24 atoms): from 9 s to 14 s (both of those: 12 k-points) on 4 vCPUs (AMD EPYC), summing to 5.8 min.", "r²SCAN DFPT permittivity and Born charges with their ground state (8 atoms, 147 k-points, 8×8×8 k-mesh for the density and further k-points of its own for the field's response): 3.1 min on 4 vCPUs (AMD EPYC 7R32).", "phono3py and FourPhonon, phonon Boltzmann transport with three-phonon scattering and randomly sampled four-phonon processes, after a fit of force constants to given forces (8 atoms, 1,210 three-phonon q-points): 2.5 min on 16 vCPUs (Intel Xeon).", "Together these used 6.3 vCPU-hours."]}}